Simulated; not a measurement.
{"formula": "Ca4PdAg2", "space_group": "R-3m", "property": "orbital make-up of the electronic states", "method": {"name": "r²SCAN, with Löwdin's projections of the states", "program": "our DFT code", "known_error": "In our tests on 61 crystals, our DFT code and VASP agreed within 0.05 eV on a centre and 1 point on a share nine times in ten, but another choice of orbitals often changes a share by 10 to 60% of itself, and typically moves a centre by 0.1 eV, or by 0.3 for an early metal's d and 0.7 for a metal's p."}, "notes": ["Our DFT code projects the states on free atoms' orbitals, made orthogonal by Löwdin's method, and our own script averages over energy, so counts and shares are approximate.", "A shell's centre is the mean energy of the middle 80% of its filled states, over all its element's atoms, and its marks are the means around their 10% and 90% points. Its count includes its share of the bonds, so a formally empty shell has one too.", "Energies are from the Fermi level, and states are counted down to −12 eV. A shell may have gaps between its marks, so its centre is a mean and needn't be a level. Weight in a distant band can pull a mark far out, and the centre too.", "Densities of states are of both spins, and are converged to about 5%, except beside narrow peaks and in dips. Those at the Fermi level are averaged over about 0.1 eV, so beside a steep edge they take in its tail.", "The empty d shell of Ca is projected on for the shares, and not for the counts.", "The d shell of Ca is wide enough to take in part of the neighbours' states, so its weight at the Fermi level can be too high."], "caution": "Some of these results are doubtful; see the notes after them.", "values": {"filled_shells": {"Pd 4d": {"electrons_per_atom": 9.7, "centre_eV": -2.81, "lower_mark_eV": -3.2, "upper_mark_eV": -2.4}, "Ag 4d": {"electrons_per_atom": 9.9, "centre_eV": -5.27, "lower_mark_eV": -5.4, "upper_mark_eV": -5.2}}, "states_at_the_fermi_level_per_eV_per_atom": 0.5, "mean_states_per_eV_per_atom_in_ranges_from_the_fermi_level": {"−1.5 to 0 eV": 0.37, "−0.3 to 0 eV": 0.4, "0 to 0.3 eV": 0.77, "0 to 1.5 eV": 0.75}, "shares_at_the_fermi_level_percent": {"Ca 3d": 53, "Pd 4d": 2, "Ag 4d": 1, "the rest": 44}, "states_at_the_fermi_level_per_eV_per_atom_of_its_element": {"Ca 3d": 0.47, "Pd 4d": 0.061, "Ag 4d": 0.02}}, "structure": {"cell": {"a": 5.112, "c": 25.302}, "sites": [["Ca", "6c", 0, 0, 0.1228], ["Ca", "6c", 0, 0, 0.3726], ["Pd", "3a", 0, 0, 0], ["Ag", "6c", 0, 0, 0.2507]], "relaxed_in": "r²SCAN", "starting_structure": "a calculated one from the Alexandria database"}, "ground_state": {"method": "r²SCAN", "program": "our DFT code", "energy_above_hull_meV_per_atom": 75, "magnetic_order": "none"}, "notes_on_the_results": {"notes": ["Within 1.5 eV of the Fermi level the density of states, per eV and atom and averaged over about 0.1 eV, is highest (0.93) at +1.25 eV. Within 1.5 eV of the Fermi level it is lowest (0.24) at the lower end of that range.", "The rest of the states lies in shells that aren't named, such as most elements' outer s, or in no orbital, as between the atoms. At the Fermi level it is so large that the named shells are a poor description. Most metals' empty p shells aren't projected on, so their neighbours' counts and shares take in part of that weight."]}, "run_times": {"this_property": ["Our DFT code, r²SCAN single point with density of states, 2 runs (7 atoms, 8×8×8 k-mesh, 15×15×15 k-mesh for the density of states): 19 to 22 s each on 16 vCPUs (AMD EPYC).", "Of these, the runs added for the analysis of the shells (methods run: r²SCAN) used 5.1 vCPU-minutes.", "Of these, the runs added for the analysis of the Fermi level (methods run: r²SCAN) used 5.9 vCPU-minutes.", "A calculation may also rest on runs that weren't added for it."]}}